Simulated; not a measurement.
{"formula": "K3SeF", "space_group": "Pm-3m", "property": "orbital make-up of the electronic states", "method": {"name": "r²SCAN+rVV10, with Löwdin's projections of the states", "program": "our DFT code", "known_error": "In our tests on 61 crystals, our DFT code and VASP agreed within 0.05 eV on a centre and 1 point on a share nine times in ten, but another choice of orbitals often changes a share by 10 to 60% of itself, and typically moves a centre by 0.1 eV, or by 0.3 for an early metal's d and 0.7 for a metal's p."}, "notes": ["Our DFT code projects the states on free atoms' orbitals, made orthogonal by Löwdin's method, and our own script averages over energy, so counts and shares are approximate.", "A shell's centre is the mean energy of the middle 80% of its filled states, over all its element's atoms, and its marks are the means around their 10% and 90% points. Its count includes its share of the bonds, so a formally empty shell has one too.", "What a shell has below the lowest energy that is counted, as in the 2s bands of N, O and F, is left out, so its count can be short.", "Energies are from the valence-band top, and states are counted down to −12 eV, or −17 for K 3p. A shell may have gaps between its marks, so its centre is a mean and needn't be a level. Weight in a distant band can pull a mark far out, and the centre too.", "The shares of the highest filled and the lowest empty state are means over any states that are degenerate with them. Those within 0.3 eV can differ, since a flatter band nearby can outweigh that state.", "These states are calculated without spin–orbit coupling, which would split Se 4p.", "The remaining notes are on the crystal's structure and ground state.", "The gap in r²SCAN+rVV10 is typically 20 to 30% too narrow, by our tests."], "caution": "Some of these results are doubtful; see the notes after them.", "structure": {"cell": {"a": 5.055}, "sites": [["K", "3c", 0, 0.5, 0.5], ["Se", "1a", 0, 0, 0], ["F", "1b", 0.5, 0.5, 0.5]], "relaxed_in": "r²SCAN+rVV10", "starting_structure": "a calculated one from the Alexandria database"}, "values": {"filled_shells": {"K 3p": {"electrons_per_atom": 6.0, "centre_eV": -13.53, "lower_mark_eV": -13.8, "upper_mark_eV": -13.3}, "Se 4p": {"electrons_per_atom": 5.3, "centre_eV": -0.45, "lower_mark_eV": -0.8, "upper_mark_eV": -0.2}, "F 2p": {"electrons_per_atom": 5.8, "centre_eV": -4.43, "lower_mark_eV": -4.7, "upper_mark_eV": -4.2}}, "shares_within_0.3_eV_of_the_valence_band_top_percent": {"Se 4p": 95, "the rest": 4}, "shares_within_0.3_eV_of_the_conduction_band_bottom_percent": {"Se 4p": 3, "the rest": 96}, "shares_of_the_highest_filled_state_percent": {"Se 4p": 98, "the rest": 2}, "shares_of_the_lowest_empty_state_percent": {"the rest": 100}}, "ground_state": {"method": "r²SCAN+rVV10", "program": "our DFT code", "energy_above_hull_meV_per_atom": 0, "magnetic_order": "none"}, "notes_on_the_results": {"notes": ["The highest energy at which K 3p holds most of the states is −13.28 eV, and the next band begins 2.65 eV above that.", "The rest of the states lies in shells that aren't named, such as most elements' outer s, or in no orbital, as between the atoms. At the conduction-band bottom it is so large that the named shells are a poor description. Most metals' empty p shells aren't projected on, so their neighbours' counts and shares take in part of that weight."]}, "run_times": {"this_property": ["Our DFT code, r²SCAN+rVV10 single point with density of states (5 atoms, 5×5×5 k-mesh, 11×11×11 k-mesh for the density of states): 15 s on 4 vCPUs (Intel Xeon)."]}}